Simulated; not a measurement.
{"formula": "SrCaMg2F8", "space_group": "I-4", "property": "point defect", "of": {"defect": "O on F's site", "site_is_one_of": [["F", "8g", 0.165, 0.252, 0.4089], ["F", "8g", 0.1827, 0.749, 0.8346]]}, "method": {"name": "r²SCAN supercell at one k-point, searched from several starting structures in PBEsol, corrected for its size, and set against HSE06's band edges", "program": "VASP 6.6.1, with our DFT code for the band edges and the permittivity, and pydefect 0.10.1 for the correction", "known_error": "Twenty-four acceptors' levels were 0.26 eV from measured ones on average, and mostly too deep; formation energies were 0.5 eV off for Schottky and Frenkel pairs, nearly all in halides, and a like calculation of neutral oxygen vacancies was 0.8 eV off."}, "notes": ["Charges from +3 to −1 were calculated, in a supercell of 60 atoms whose images lie 10.1 Å apart. There, at one mean-value k-point, away from Γ, VASP relaxed 16 defect structures with PBEsol, and then, with r²SCAN, the best at each charge that the defect held. A relaxation stops, often at its first step in the second functional, once it is predicted to gain under 4 meV more in the first or 8 meV in the second, and that gain is counted. One that runs out of steps may have up to 50 meV left. The size correction (after Kumagai and Oba) uses a static permittivity of 10.6 to 13.9 by axis.", "Only the nearest neighbours are listed, so longer bonds may be left out.", "The remaining notes are on the crystal's structure and ground state.", "The gap of a halide in r²SCAN is typically 25 to 35% too narrow, by our tests."], "caution": "Some of these results are doubtful; see the notes after them.", "values": {"stable_charges": null, "transition_levels": null, "formation_energy_with_fermi_level_at_valence_band_top_eV": null, "formation_energy_with_fermi_level_in_mid_gap_eV": null}, "structure": {"cell": {"a": 5.33, "c": 11.206}, "sites": [["Sr", "2a", 0, 0, 0], ["Ca", "2c", 0, 0.5, 0.25], ["Mg", "2b", 0, 0, 0.5], ["Mg", "2d", 0, 0.5, 0.75], ["F", "8g", 0.165, 0.252, 0.4089], ["F", "8g", 0.1827, 0.749, 0.8346]], "relaxed_in": "r²SCAN", "starting_structure": "a calculated one from the Alexandria database"}, "ground_state": {"method": "r²SCAN", "program": "our DFT code", "energy_above_hull_meV_per_atom": 67, "magnetic_order": "none"}, "notes_on_the_results": {"notes": ["The band edges are HSE06's, by our DFT code, 9.2 eV apart. Aligned by the mean electrostatic potential, HSE06's valence-band top lies 1.07 eV below r²SCAN's, and its conduction-band bottom 0.33 eV above r²SCAN's, whose gap is 7.75 eV with the supercell's settings. Unless it is said below, a deep level stays put while those edges move, so its depth changes by that edge's shift.", "The defect's levels aren't settled, since at a charge of +3, +2 and +1 the whole cell rearranged. Started from the same rearrangement, the perfect supercell gains nothing that matters in PBEsol, so the rearrangement is the defect's own, and reaches too far for this cell.", "The study goes on without counting those runs of the defect, so none of the numbers below is settled. That leaves no calculated state at a charge of +3 and +2, though one there may be stable. It may lie far lower, so any formation energy below may be far too high, and any charge beyond those that were calculated is a guess. As the Fermi level rises through the gap, the defect's charge goes from +1 to 0, then −1. (+1/0) lies 2.29 eV above the valence-band top and 6.86 eV below the conduction-band bottom. (0/−1) lies 3.88 eV above the valence-band top and 5.27 eV below the conduction-band bottom. A missing state could only deepen the acceptor level.", "At a charge of −1, it has 2 Mg at 1.91 to 2.03 Å, 1 Ca at 2.24 Å and 1 Sr at 2.43 Å, where F had 1 Mg at 1.90 Å, 1 Ca at 2.36 Å and 1 Sr at 2.49 Å, and lies 0.4 Å off the site. At a charge of 0, with one unpaired electron and 92% of the atoms' spin on one O, it has 1 Mg at 1.98 Å, 1 Ca at 2.36 Å and 1 Sr at 2.54 Å, where F had 1 Mg at 1.90 Å, 1 Ca at 2.36 Å and 1 Sr at 2.49 Å. At a charge of +1, it has 1 F at 1.51 Å, 1 Mg at 2.07 Å and 1 Ca at 2.38 Å, where F had 1 Mg at 1.90 Å, 1 Ca at 2.36 Å and 1 Sr at 2.49 Å (of which 1 Sr is now 3.38 Å away), and lies 1.2 Å off the site.", "Formation energy, not settled: 1.03 eV with the Fermi level in mid-gap (−0.56 eV at the valence-band top and −3.55 eV at the conduction-band bottom), under the conditions of growth that favour the defect most, with chemical potentials, counted from the elements at 0 K, of −1.10 eV for O and −3.33 eV for F, in equilibrium with O₂ gas at 1000 K and 1 bar, solid MgF₂ from the Materials Project and solid MgO from the Materials Project. Where the energy is below zero, the defect would form until it had moved the Fermi level. These energies put the crystal 67 meV per atom above its competing phases of other formulas, so it is taken as level with them, which narrows the chemical potentials' range or fixes them.", "At a charge of 0 the defect can capture an electron from the conduction-band bottom, which frees 5.27 eV. Its luminescence isn't settled, since its levels aren't, so these numbers are only for information. The atoms then move, by 12.1 amu^½ Å in mass-weighted distance, and give 3.00 eV to phonons, so the emission peaks at 2.27 eV. Of that relaxation, 0.93 eV is the correction for the cell's size, mostly for the ions' polarisation beyond it. The motion and its forces are only those within the cell. By the forces that set off that motion, the phonons' mean energy is 32 meV, and so the Huang–Rhys factor is 94. That makes the band 0.73 eV wide at half its height in the cold, and 0.98 eV at 300 K. The two states' parabolas cross 0.43 eV up, which is the classical barrier to capture without light. Any error in HSE06's gap passes into these energies.", "At a charge of +3, +2, +1 and −1 at least one starting structure didn't settle, or rearranged the whole cell, and is left out. It didn't settle on every site, so a lower one may have been missed.", "These further numbers aren't settled. States at a charge of +3, +2 and +1 aren't counted, since the whole cell rearranged. If they are counted, then by r²SCAN's own states, at +3, +2, +1, 0 and −1, (+3/+2) lies 0.34 eV above the valence-band top, (+2/+1) lies 1.87 eV above the valence-band top and (+1/0) lies 2.55 eV above the valence-band top."]}, "run_times": {"this_property": ["Our DFT code, r²SCAN single point (12 atoms, 75 k-points): 9 s on 4 vCPUs (Intel Xeon).", "Our DFT code, HSE06 single point with band energies (12 atoms, 32 k-points, bands at 1 k-point): 19 s on 16 vCPUs (AMD EPYC).", "Our DFT code, r²SCAN single point with band energies (12 atoms, 128 k-points, bands at 4 k-points): 15 s on 4 vCPUs (Intel Xeon).", "Our DFT code, r²SCAN DFPT Γ-point phonons, permittivity and Born charges with their ground state (12 atoms, 75 k-points, further k-points of its own for the field's response): 37 s on 16 vCPUs (Intel Xeon).", "pydefect, finite-size charge corrections, 21 runs: 2 to 3 s each on 4 vCPUs (AMD EPYC), summing to 51 s.", "Its runs, timed or not, include those on the perfect crystal, and any on an element, but not those behind its hull of competing phases."]}}